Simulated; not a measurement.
{"formula": "Sr2HfS4", "space_group": "Pbam", "property": "phonon spectrum", "method": {"name": "harmonic phonons by finite displacements in r²SCAN+rVV10", "program": "The DFT code for the forces and phonopy 4.13 for the interpolation, with our own scripts for the force constants and sums", "known_error": "In our tests of r²SCAN on insulators without moments, the highest optical frequency at Γ, without any longitudinal shift, was typically 1.3% from the measured one (91 crystals) and the entropy at 298 K 1.2% (62), with nine in ten within about 6 and 4%, but one soft polar mode was 30% too low."}, "notes": ["The force constants are from frozen waves at 8 distinct wavevectors, on a superlattice that is at least 7 Å across.", "The LO–TO splitting is from Born charges and ε∞ found by perturbation theory with r²SCAN.", "The optical frequencies at Γ are without the shift of the longitudinal modes.", "On a superlattice under 10 Å across the displacements may be off by 5% or more, since it has few of the long waves on which they rest.", "The sums over the modes are given whether or not the crystal survives to each temperature, and leave out anharmonicity and thermal expansion.", "An instability between the calculated wavevectors could be missed, as could a weak one to a uniform strain.", "The Debye temperature is that of a Debye spectrum with the same mean frequency, and can lie far from the usual one, which rests on the sound waves.", "The dispersion's lines are in the reciprocal axes of the conventional cell, and run from Γ up to the wave that doubles the primitive cell. A point with * is interpolated, which is least sure for the lowest branches, and can make a real mode imaginary. At ζ = 0 the longitudinal modes have their shift for that direction. On a superlattice under 10 Å across, a low mode with * can be off by half or more, as one was in our test of HfVGe.", "Wavevectors q are in the reciprocal axes of the conventional cell.", "The values leave out spin–orbit coupling.", "The remaining notes are on the crystal's structure and ground state.", "The gap in r²SCAN+rVV10 is typically 20 to 30% too narrow, by our tests."], "structure": {"cell": {"a": 7.314, "b": 11.854, "c": 3.977}, "sites": [["Sr", "4g", 0.089, 0.3194, 0], ["Hf", "2b", 0, 0, 0.5], ["S", "4g", 0.2208, 0.0505, 0], ["S", "4h", 0.1231, 0.8033, 0.5]], "relaxed_in": "r²SCAN+rVV10", "starting_structure": "a calculated one from the Alexandria database"}, "values": {"has_imaginary_modes": false, "highest_frequency_cm-1": 344, "optical_frequencies_at_gamma_cm-1": [26, 34, 64, 70, 72, 80, 90, 102, 104, 111, 121, 125, 125, 138, 144, 167, 170, 179, 186, 203, 205, 209, 210, 219, 233, 238, 240, 241, 253, 257, 260, 269, 270, 276, 289, 296, 320, 336, 340], "highest_longitudinal_frequency_at_gamma_cm-1": 344, "frequencies_at_zone_boundary_cm-1": {"q = (0, 1/2, 0)": [24, 24, 37, 37, 52, 52, 55, 55, 90, 90, 95, 95, 122, 122, 126, 126, 141, 141, 172, 172, 184, 184, 208, 208, 210, 210, 239, 239, 241, 241, 245, 245, 259, 259, 274, 274, 283, 283, 330, 330, 341, 341], "q = (1/2, 0, 0)": [25, 25, 53, 53, 60, 60, 80, 80, 84, 84, 92, 92, 99, 99, 137, 137, 142, 142, 153, 153, 182, 182, 208, 208, 212, 212, 242, 242, 249, 249, 251, 251, 260, 260, 261, 261, 302, 302, 313, 313, 338, 338], "q = (1/2, 1/2, 0)": [25, 25, 52, 52, 61, 61, 74, 74, 84, 84, 99, 99, 99, 99, 137, 137, 147, 147, 150, 150, 181, 181, 205, 205, 212, 212, 240, 240, 249, 249, 251, 251, 257, 257, 265, 265, 294, 294, 319, 319, 338, 338], "q = (0, 0, 1/2)": [42, 42, 57, 80, 83, 84, 91, 106, 109, 112, 121, 122, 125, 127, 129, 150, 168, 173, 182, 184, 186, 186, 190, 192, 227, 230, 232, 234, 239, 247, 262, 263, 265, 270, 273, 276, 281, 282, 282, 285, 322, 328], "q = (0, 1/2, 1/2)": [42, 42, 67, 67, 84, 84, 99, 99, 113, 113, 116, 116, 127, 127, 141, 141, 179, 179, 180, 180, 182, 182, 191, 191, 228, 228, 236, 236, 245, 245, 256, 256, 266, 266, 276, 276, 282, 282, 283, 283, 326, 326], "q = (1/2, 0, 1/2)": [42, 42, 74, 74, 86, 86, 96, 96, 109, 109, 121, 121, 129, 129, 146, 146, 156, 156, 186, 186, 189, 189, 198, 198, 235, 235, 241, 241, 250, 250, 251, 251, 255, 255, 274, 274, 281, 281, 282, 282, 325, 325], "q = (1/2, 1/2, 1/2)": [42, 42, 70, 70, 92, 92, 92, 92, 106, 106, 121, 121, 142, 142, 146, 146, 147, 147, 187, 187, 187, 187, 198, 198, 239, 239, 244, 244, 244, 244, 251, 251, 252, 252, 277, 277, 278, 278, 283, 283, 325, 325]}, "dispersion_cm-1": {"(ζ, 0, 0)": {"ζ = 0": [0, 0, 0, 26, 34, 64, 69, 72, 80, 91, 102, 104, 111, 125, 125, 126, 138, 144, 167, 170, 179, 186, 203, 209, 210, 214, 219, 238, 240, 240, 253, 257, 260, 269, 270, 276, 289, 296, 312, 326, 336, 340], "ζ = 1/4*": [23, 26, 31, 49, 50, 60, 62, 73, 79, 90, 95, 103, 113, 117, 119, 137, 140, 142, 160, 167, 179, 185, 203, 211, 211, 215, 228, 239, 242, 244, 255, 255, 257, 266, 267, 269, 295, 301, 309, 322, 337, 339], "ζ = 1/2": [25, 25, 53, 53, 60, 60, 80, 80, 84, 84, 92, 92, 99, 99, 137, 137, 142, 142, 153, 153, 182, 182, 208, 208, 212, 212, 242, 242, 249, 249, 251, 251, 260, 260, 261, 261, 302, 302, 313, 313, 338, 338]}, "(0, ζ, 0)": {"ζ = 0": [0, 0, 0, 26, 34, 65, 69, 72, 80, 90, 102, 108, 111, 121, 125, 125, 138, 144, 167, 179, 179, 186, 205, 209, 210, 212, 233, 238, 240, 241, 249, 253, 257, 260, 270, 270, 276, 296, 320, 336, 340, 344], "ζ = 1/4*": [17, 19, 26, 29, 38, 54, 64, 75, 82, 87, 100, 102, 117, 122, 125, 125, 139, 144, 169, 175, 182, 185, 206, 209, 210, 211, 235, 238, 240, 242, 247, 250, 258, 259, 271, 275, 276, 292, 324, 334, 340, 343], "ζ = 1/2": [24, 24, 37, 37, 52, 52, 55, 55, 90, 90, 95, 95, 122, 122, 126, 126, 141, 141, 172, 172, 184, 184, 208, 208, 210, 210, 239, 239, 241, 241, 245, 245, 259, 259, 274, 274, 283, 283, 330, 330, 341, 341]}, "(0, 0, ζ)": {"ζ = 0": [0, 0, 0, 26, 64, 69, 70, 72, 80, 90, 102, 104, 111, 121, 125, 125, 138, 167, 170, 179, 186, 203, 205, 209, 210, 219, 230, 233, 238, 240, 241, 253, 260, 269, 270, 276, 289, 296, 312, 320, 336, 340], "ζ = 1/4*": [50, 53, 62, 64, 70, 77, 88, 96, 98, 105, 115, 116, 125, 130, 134, 144, 145, 150, 181, 188, 188, 191, 196, 201, 202, 221, 223, 240, 242, 245, 246, 258, 266, 270, 271, 277, 285, 286, 299, 305, 327, 331], "ζ = 1/2": [42, 42, 57, 80, 83, 84, 91, 106, 109, 112, 121, 122, 125, 127, 129, 150, 168, 173, 182, 184, 186, 186, 190, 192, 227, 230, 232, 234, 239, 247, 262, 263, 265, 270, 273, 276, 281, 282, 282, 285, 322, 328]}}, "density_of_states": {"bin_width_cm-1": 20, "percent_of_modes": [0, 1, 5, 7, 9, 7, 6, 6, 3, 11, 5, 7, 10, 10, 6, 2, 5, 0]}, "mean_frequency_cm-1": 184, "mean_frequency_by_element_cm-1": {"Sr": 125, "Hf": 101, "S": 234}, "debye_temperature_of_the_mean_frequency_K": 352, "widest_gap_cm-1": 0, "zero_point_energy_meV_per_atom": 34.2, "vibrational_free_energy_meV_per_atom": {"50 K": 34, "100 K": 30, "200 K": 12, "298 K": -17, "600 K": -147, "1000 K": -379}, "vibrational_entropy_J_per_K_mol_atoms": {"50 K": 3.6, "100 K": 10.8, "200 K": 23.5, "298 K": 32.4, "600 K": 49.1, "1000 K": 61.7}, "isochoric_heat_capacity_J_per_K_mol_atoms": {"50 K": 6.6, "100 K": 14.6, "200 K": 21.2, "298 K": 23.1, "600 K": 24.5, "1000 K": 24.8}, "isochoric_specific_heat_at_298_K_J_per_g_K": 0.336, "mean_on_site_force_constant_N_per_m": {"Sr": 95, "Hf": 153, "S": 111}, "rms_displacement_along_one_axis_at_298_K_Å": {"Sr": 0.098, "Hf": 0.102, "S": 0.089}, "rms_displacement_along_one_axis_at_0_K_Å": {"Sr": 0.043, "Hf": 0.036, "S": 0.051}, "rms_displacement_by_axis_at_298_K_Å": {"Sr": {"a": 0.089, "b": 0.117, "c": 0.083}, "Hf": {"a": 0.108, "b": 0.085, "c": 0.111}, "S": {"a": 0.09, "b": 0.091, "c": 0.087}}}, "ground_state": {"method": "r²SCAN+rVV10", "program": "dft", "energy_above_hull_meV_per_atom": 30, "magnetic_order": "none"}, "notes_on_the_results": {"notes": ["The zone's boundary is listed only where a wave doubles the cell. The softest mode there has 93% of its kinetic energy on Hf, and moves the atoms mostly along c. Hf moves furthest.", "The spectrum has no gap wider than 6 cm⁻¹."]}, "run_times": {"this_property": ["r²SCAN+rVV10 single point (14 atoms, 96 k-points): 27 s on 4 vCPUs (AMD EPYC).", "r²SCAN+rVV10 single point, 62 runs: from 12 s (14 atoms, 96 k-points) to 40 s (28 atoms, 48 k-points) on 16 vCPUs (AMD EPYC), summing to 28 min.", "r²SCAN DFPT permittivity and Born charges with their ground state (14 atoms, 48 k-points, further k-points of its own for the field's response): 37 s on 16 vCPUs (AMD EPYC).", "phonopy, phonon spectrum and thermal properties from given force constants (14 atoms): 3 s on 4 vCPUs (AMD EPYC).", "phonopy, phonon density of states from given force constants (14 atoms): 3 s on 4 vCPUs (Intel Xeon).", "phonopy, phonon dispersion from given force constants (14 atoms): 2 s on 4 vCPUs (AMD EPYC).", "Together these used 7.6 vCPU-hours."]}}